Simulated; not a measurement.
{"material": "Mo on H-terminated diamond(110)", "family": "contacts to diamond", "design": {"semiconductor": "diamond", "face": "(110)", "contact": "Mo", "termination": "H"}, "name": "Mo on H-terminated diamond(110)", "semiconductor": "diamond", "semiconductor_face": "(110)", "contact": "Mo", "contact_structure": "bcc", "contact_space_group": "Im-3m", "spin": "none, so any magnetic order is left out", "terminating_element": "H", "segregated_element": null, "method": "Periodic cells of alternating semiconductor and contact, each with two interfaces and its own orientation of the contact, which takes the strain. The learned potential PET-MAD chose each cell's endings and arrangement. Our DFT code then relaxed all but the semiconductor's middle in r²SCAN (PAW, 480 eV). A barrier joins r²SCAN's Fermi level to the bulk's HSE06 band edges through the electrostatic potential in that middle, with spin–orbit coupling in the valence edge. It and the interface energy are means of the cell's two interfaces. The interface energy is against the bulk semiconductor and the strained contact, whose strain energy is the learned potential's, at the chemical potentials given, which are in the middle of any range that is left free, and against the pure element for any added atoms. That with no reservoir has each cell at the potentials that favour it least, of those that the two crystals allow. A relaxation has settled once its forces are under 0.12 eV/Å and the next step promises under 0.03 eV, or once they are under 0.35 eV/Å and two steps have gained under 0.03 eV.", "check_against_measurements": {"summary": "This method failed its comparison with measurements on such contacts. Against published hole barriers of 38 contacts on bare or terminated diamond, it was 0.62 eV off (root mean square), and 0.31 eV too high on average. The difference between two contacts or terminations was 0.66 eV off, which ties with the 0.67 eV of predicting none. Compounds and interface energies are unchecked. That comparison came before terminated faces were made to keep their order, and a rerun of most of those cases was no better. The calculated gap is 5.30 eV, against a measured 5.47 (as quoted by Baumann and Nemanich, Journal of Applied Physics 83, 2072, 1998). So these values are this method's, and aren't known to be a real contact's.", "properties": {}}, "notes": ["with one cell, the barrier is that of the arrangement found, and another search could give a different one", "every interface is clean and at 0 K; the search lets the outer 3 to 4 Å of each crystal mix, which for a reactive metal can take up most or all of the contact, as that may be only 11 Å thick", "the search is short and can miss the lowest arrangement, and the barriers have no image lowering or band bending", "the k-mesh is shifted to leave out the zone's centre, so states at a band's very edge aren't sampled; a negative barrier means that the Fermi level lies in the band, and its size is rough", "VASP supplied the band edges' small steps from the k-mesh to the true extrema, and the spin–orbit shift", "each face has one terminating atom for each of its outer atoms, and the search favoured arrangements that keep that layer on it under the contact"], "caution": "Some of these results are doubtful; see the notes after them.", "electron_barrier_eV": 4.9, "hole_barrier_eV": 0.39, "hse06_band_gap_eV": 5.3, "interface_energy_J_per_m2": 2.07, "interface_energy_with_no_reservoir_J_per_m2": 2.07, "values_are": "means over the cells", "cells_without_a_result": 0, "barrier_standard_error_eV": 0.14, "barrier_standard_error_is": "from the 0.14 eV by which such a contact's cells usually scatter", "chemical_potentials_against_the_elements_eV": {"C": 0.0, "Mo": 0.0}, "cells": [{"contact_face": "(110)", "contact_strains_percent": [-2.1, -2.1], "area_angstrom2": 26.9, "formula": "C90H12Mo24", "electron_barrier_eV": 4.9, "hole_barrier_eV": 0.39, "interface_energy_J_per_m2": 2.07, "k_mesh": [6, 4, 1], "largest_force_eV_per_angstrom": 0.239, "relaxation_settled": true, "thickest_mixed_layer_angstrom": 0.0, "contact_atoms": 24, "contact_atoms_over_3.6_angstrom_from_the_semiconductors": 24, "structure_from_the_learned_potential": {"lattice_angstrom": [[2.518, 3.561, 0.0], [-5.035, 3.561, 0.0], [1.977, -0.254, 36.471]], "species": ["Mo", "Mo", "Mo", "Mo", "Mo", "Mo", "Mo", "Mo", "H", "H", "H", "H", "H", "H", "C", "C", "C", "C", "C", "C", "C", "C", "C", "C", "C", "C", "C", "C", "C", "C", "C", "C", "C", "C", "C", "C", "C", "C", "C", "C", "C", "C", "C", "C", "C", "C", "C", "C", "C", "C", "C", "C", "C", "C", "C", "C", "C", "C", "C", "C", "C", "C", "C", "C", "C", "C", "C", "C", "C", "C", "C", "C", "C", "C", "C", "C", "C", "C", "C", "C", "C", "C", "C", "C", "C", "C", "C", "C", "C", "C", "C", "C", "C", "C", "C", "C", "C", "C", "C", "C", "C", "C", "C", "C", "H", "H", "H", "H", "H", "H", "Mo", "Mo", "Mo", "Mo", "Mo", "Mo", "Mo", "Mo", "Mo", "Mo", "Mo", "Mo", "Mo", "Mo", "Mo", "Mo"], "cartesian_positions_angstrom": [[1.152, 3.363, -15.426], [-1.367, 2.475, -15.424], [-1.366, 5.146, -15.423], [-3.884, 4.254, -15.423], [-0.091, 4.243, -13.235], [-0.095, 1.57, -13.24], [-2.607, 3.352, -13.233], [-2.613, 6.02, -13.229], [-1.265, 4.765, -10.333], [-1.265, 1.207, -10.332], [-2.52, 3.242, -10.335], [-2.512, 6.806, -10.327], [-0.009, 3.238, -10.332], [-3.78, 4.765, -10.33], [-1.264, 1.797, -9.407], [-2.52, 6.21, -9.404], [-0.007, 2.651, -9.406], [-1.262, 5.357, -9.412], [-2.522, 2.649, -9.409], [1.254, 1.797, -9.409], [-0.004, 3.563, -8.18], [-2.52, 3.56, -8.18], [-5.04, 3.564, -8.179], [1.254, 4.446, -8.18], [-3.78, 4.444, -8.18], [-1.263, 4.446, -8.181], [-2.522, 2.669, -6.919], [-2.521, 6.23, -6.922], [-0.004, 2.671, -6.918], [-3.779, 5.335, -6.92], [-1.264, 1.775, -6.919], [-1.263, 5.336, -6.92], [-2.523, 3.558, -5.663], [2.513, 3.56, -5.665], [-1.264, 4.447, -5.66], [1.257, 4.451, -5.66], [-0.0, 3.56, -5.658], [-3.78, 4.449, -5.66], [-1.262, 5.34, -4.403], [-2.52, 2.669, -4.406], [0.0, 2.668, -4.402], [-2.519, 6.233, -4.406], [1.26, 1.779, -4.405], [-1.26, 1.78, -4.406], [-2.518, 3.561, -3.147], [-1.259, 4.451, -3.147], [-2.518, 7.121, -3.147], [-3.777, 4.451, -3.147], [0.0, 3.561, -3.147], [-1.259, 0.89, -3.147], [-1.259, 5.341, -1.888], [-2.518, 2.67, -1.888], [-3.777, 5.341, -1.888], [-2.518, 6.231, -1.888], [-1.259, 1.78, -1.888], [0.0, 2.67, -1.888], [-2.518, 3.561, -0.629], [-1.259, 4.451, -0.629], [-2.518, 7.121, -0.629], [-3.777, 4.451, -0.629], [0.0, 3.561, -0.629], [1.259, 4.451, -0.629], [-1.259, 5.341, 0.629], [-2.518, 2.67, 0.629], [-3.777, 5.341, 0.629], [-2.518, 6.231, 0.629], [-1.259, 1.78, 0.629], [0.0, 2.67, 0.629], [-2.518, 3.561, 1.888], [-1.259, 4.451, 1.888], [-2.518, 7.121, 1.888], [-3.777, 4.451, 1.888], [0.0, 3.561, 1.888], [1.259, 4.451, 1.888], [-1.259, 5.341, 3.147], [-2.518, 2.67, 3.147], [-3.777, 5.341, 3.147], [-2.518, 6.231, 3.147], [-1.259, 1.78, 3.147], [0.0, 2.67, 3.147], [0.001, 3.563, 4.403], [-2.516, 3.564, 4.404], [0.002, 0.003, 4.401], [-3.775, 4.452, 4.403], [-1.257, 4.454, 4.404], [1.261, 4.452, 4.406], [-2.515, 2.673, 5.662], [-2.517, 6.236, 5.661], [1.26, 1.781, 5.661], [-1.257, 5.343, 5.662], [-1.257, 1.781, 5.663], [0.001, 2.674, 5.661], [-3.772, 4.448, 6.92], [-5.032, 3.565, 6.924], [-1.255, 0.888, 6.922], [-1.253, 4.448, 6.92], [0.004, 3.564, 6.922], [-2.513, 3.567, 6.922], [1.262, 1.798, 8.147], [-2.515, 6.214, 8.151], [0.005, 2.653, 8.148], [-1.254, 5.36, 8.147], [-1.253, 1.798, 8.152], [-2.513, 2.652, 8.147], [-3.775, 4.761, 9.065], [0.001, 3.248, 9.068], [-2.522, 6.811, 9.071], [-1.249, 4.767, 9.068], [-2.515, 3.248, 9.066], [-1.251, 1.197, 9.07], [-1.885, 6.672, 12.021], [0.626, 4.883, 12.021], [0.629, 2.217, 12.024], [-1.889, 3.998, 12.019], [1.878, 4.004, 14.204], [-3.156, 4.895, 14.206], [-0.64, 5.784, 14.204], [-0.641, 3.113, 14.206], [0.616, 2.222, 16.491], [0.616, 4.892, 16.49], [-1.902, 4.002, 16.489], [-1.902, 6.673, 16.49], [-0.646, 3.112, 18.76], [-0.646, 5.782, 18.759], [-3.163, 4.892, 18.76], [1.872, 4.002, 18.762]]}, "structure_relaxed_in_r2scan": {"lattice_angstrom": [[2.518, 3.561, 0.0], [-5.035, 3.561, 0.0], [1.98, -0.252, 36.562]], "species": ["Mo", "Mo", "Mo", "Mo", "Mo", "Mo", "Mo", "Mo", "H", "H", "H", "H", "H", "H", "C", "C", "C", "C", "C", "C", "C", "C", "C", "C", "C", "C", "C", "C", "C", "C", "C", "C", "C", "C", "C", "C", "C", "C", "C", "C", "C", "C", "C", "C", "C", "C", "C", "C", "C", "C", "C", "C", "C", "C", "C", "C", "C", "C", "C", "C", "C", "C", "C", "C", "C", "C", "C", "C", "C", "C", "C", "C", "C", "C", "C", "C", "C", "C", "C", "C", "C", "C", "C", "C", "C", "C", "C", "C", "C", "C", "C", "C", "C", "C", "C", "C", "C", "C", "C", "C", "C", "C", "C", "C", "H", "H", "H", "H", "H", "H", "Mo", "Mo", "Mo", "Mo", "Mo", "Mo", "Mo", "Mo", "Mo", "Mo", "Mo", "Mo", "Mo", "Mo", "Mo", "Mo"], "cartesian_positions_angstrom": [[1.163, 3.362, -15.49], [-1.356, 2.471, -15.49], [-1.355, 5.142, -15.49], [-3.873, 4.252, -15.491], [-0.108, 4.259, -13.304], [-0.109, 1.588, -13.313], [-2.624, 3.369, -13.311], [-2.624, 6.042, -13.304], [-1.256, 4.768, -10.335], [-1.256, 1.21, -10.336], [-2.514, 3.243, -10.34], [-2.514, 6.8, -10.334], [-0.003, 3.239, -10.341], [-3.775, 4.778, -10.335], [-1.257, 1.8, -9.412], [-2.513, 6.21, -9.409], [0.0, 2.654, -9.414], [-1.255, 5.357, -9.413], [-2.515, 2.652, -9.415], [1.261, 1.801, -9.408], [0.002, 3.564, -8.184], [-2.514, 3.562, -8.183], [-5.035, 3.567, -8.182], [1.259, 4.449, -8.183], [-3.773, 4.446, -8.182], [-1.256, 4.448, -8.183], [-2.518, 2.668, -6.92], [-2.518, 6.229, -6.924], [0.005, 2.673, -6.922], [-3.776, 5.34, -6.923], [-1.254, 1.784, -6.921], [-1.26, 5.341, -6.921], [-2.516, 3.562, -5.664], [2.517, 3.561, -5.667], [-1.257, 4.452, -5.663], [1.258, 4.452, -5.664], [0.001, 3.56, -5.663], [-3.776, 4.452, -5.664], [-1.258, 5.341, -4.404], [-2.518, 2.67, -4.406], [0.001, 2.669, -4.405], [-2.515, 6.232, -4.406], [1.262, 1.781, -4.405], [-1.259, 1.781, -4.405], [-2.518, 3.561, -3.147], [-1.259, 4.451, -3.147], [-2.518, 7.121, -3.147], [-3.777, 4.451, -3.147], [0.0, 3.561, -3.147], [-1.259, 0.89, -3.147], [-1.259, 5.341, -1.888], [-2.518, 2.67, -1.888], [-3.777, 5.341, -1.888], [-2.518, 6.231, -1.888], [-1.259, 1.78, -1.888], [0.0, 2.67, -1.888], [-2.518, 3.561, -0.629], [-1.259, 4.451, -0.629], [-2.518, 7.121, -0.629], [-3.777, 4.451, -0.629], [0.0, 3.561, -0.629], [1.259, 4.451, -0.629], [-1.259, 5.341, 0.629], [-2.518, 2.67, 0.629], [-3.777, 5.341, 0.629], [-2.518, 6.231, 0.629], [-1.259, 1.78, 0.629], [0.0, 2.67, 0.629], [-2.518, 3.561, 1.888], [-1.259, 4.451, 1.888], [-2.518, 7.121, 1.888], [-3.777, 4.451, 1.888], [0.0, 3.561, 1.888], [1.259, 4.451, 1.888], [-1.259, 5.341, 3.147], [-2.518, 2.67, 3.147], [-3.777, 5.341, 3.147], [-2.518, 6.231, 3.147], [-1.259, 1.78, 3.147], [0.0, 2.67, 3.147], [0.0, 3.56, 4.407], [-2.517, 3.559, 4.406], [0.001, 0.001, 4.406], [-3.774, 4.452, 4.406], [-1.258, 4.451, 4.406], [1.259, 4.451, 4.405], [-2.518, 2.67, 5.665], [-2.518, 6.23, 5.663], [1.258, 1.78, 5.665], [-1.259, 5.34, 5.666], [-1.259, 1.78, 5.663], [-0.0, 2.67, 5.665], [-3.778, 4.446, 6.926], [-5.036, 3.562, 6.927], [-1.257, 0.889, 6.927], [-1.259, 4.446, 6.928], [0.002, 3.564, 6.926], [-2.52, 3.562, 6.928], [1.258, 1.801, 8.153], [-2.517, 6.21, 8.157], [-0.001, 2.65, 8.155], [-1.258, 5.359, 8.156], [-1.26, 1.8, 8.158], [-2.518, 2.653, 8.158], [-3.776, 4.773, 9.076], [-0.0, 3.237, 9.078], [-2.516, 6.796, 9.084], [-1.256, 4.771, 9.081], [-2.52, 3.239, 9.083], [-1.26, 1.211, 9.083], [-1.902, 6.677, 12.077], [0.616, 4.894, 12.077], [0.616, 2.225, 12.079], [-1.902, 4.005, 12.081], [1.882, 4.0, 14.261], [-3.154, 4.89, 14.262], [-0.636, 5.78, 14.262], [-0.635, 3.11, 14.261], [0.621, 2.221, 16.531], [0.621, 4.892, 16.532], [-1.897, 4.002, 16.531], [-1.896, 6.672, 16.533], [-0.637, 3.112, 18.801], [-0.637, 5.782, 18.801], [-3.155, 4.892, 18.801], [1.881, 4.001, 18.8]]}}], "notes_on_the_results": {"notes": ["at hole barriers under 0.59 eV the Fermi level is inside r²SCAN's own valence band, whose holes may hold the barrier up"]}, "run_times": ["structure search with the learned potential PET-MAD, 2 runs (126 to 158 atoms): 511 to 1,138 s each on 16 vCPUs (AMD EPYC, Intel Xeon).", "r²SCAN relaxation in our DFT code (126 atoms): 183 s on 16 vCPUs (AMD EPYC).", "r²SCAN single point in our DFT code (126 atoms): 425 s on 16 vCPUs (Intel Xeon)."]}